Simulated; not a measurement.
{"formula": "Cs3U2Ge2O11", "space_group": "P2_1/c", "property": "electric field gradients and quadrupole couplings", "method": {"name": "r²SCAN+U (U = 1 eV on uranium)", "program": "dft", "known_error": "In our tests on 74 crystals, none a known magnet or with a U, 83 quadrupole couplings lay typically 10% from the measured ones, but small ones can be far off, and in four salts with nearly degenerate d orbitals Fe's Mössbauer splittings were mostly 1.6 to 3 times too large."}, "notes": ["The gradients are for atoms at rest. Vzz is the tensor's principal value of largest size. A coupling is the size of eQVzz/h, for the isotope's tabulated quadrupole moment Q (Stone, IAEA, INDC(NDS)-0833, 2021). A site's number counts its element's sites in the structure's order.", "Spin–orbit coupling is left out, which can move the gradients at and beside U. In our tests it moved some heavy elements' by next to nothing, and Bi's in Bi₂Se₃ by over half.", "The gradients are those of the magnetic state, whose order, uneven filling of the orbitals or slight distortion can give a site a gradient or an asymmetry that the structure's symmetry forbids. Where it makes a site's atoms differ, the largest is given. An NQR line leaves out the hyperfine field of that order, which would split it.", "The remaining notes are on the crystal's structure and ground state.", "The ground state's moments on uranium are the spins alone, without the orbital moments that spin–orbit coupling brings. The real moments on uranium, and their order, may be quite different, or they may vanish.", "In our tests on UO₂, CeO₂ and CeF₃, the gap in r²SCAN+U was about 1 to 3 eV too narrow (against the measured gaps in Chen and Kaltsoyannis, J. Phys. Chem. C 126, 11426, 2022; Lukens et al., Chemical Science, 2023; and Itoh et al., Journal of Luminescence, 2009).", "With spin–orbit coupling a gap in r²SCAN+U is usually too narrow, so it needn't be nearer the real one than the gap without.", "r²SCAN+U can choose the wrong magnetic order, or give one to a crystal that really has none."], "caution": "Some of these results are doubtful; see the notes after them.", "structure": {"cell": {"a": 7.136, "b": 12.644, "c": 15.878, "beta": 104.98}, "sites": [["Cs", "4e", 0.0057, 0.1724, 0.4252], ["Cs", "4e", 0.4438, 0.6482, 0.3317], ["Cs", "4e", 0.486, 0.1544, 0.9094], ["U", "2a", 0, 0, 0], ["U", "2d", 0.5, 0, 0.5], ["U", "4e", 0.1511, 0.5561, 0.7591], ["Ge", "4e", 0.0493, 0.2072, 0.1618], ["Ge", "4e", 0.3025, 0.0788, 0.6744], ["O", "4e", 0.0775, 0.5859, 0.6266], ["O", "4e", 0.0854, 0.645, 0.4331], ["O", "4e", 0.0929, 0.7242, 0.782], ["O", "4e", 0.1607, 0.031, 0.7412], ["O", "4e", 0.1897, 0.1143, 0.2325], ["O", "4e", 0.2072, 0.2022, 0.6281], ["O", "4e", 0.2359, 0.5242, 0.8877], ["O", "4e", 0.2545, 0.0458, 0.0205], ["O", "4e", 0.3064, 0.5101, 0.0914], ["O", "4e", 0.4591, 0.5999, 0.7626], ["O", "4e", 0.461, 0.1438, 0.4936]], "relaxed_in": "r²SCAN+U (U = 1 eV on uranium)", "starting_structure": "a calculated one from the Materials Project"}, "values": {"sites": {"Cs1": {"Vzz_1e21_V_per_m2": -5.04, "asymmetry": 0.62, "isotope": "133Cs", "quadrupole_coupling_size_MHz": 0.418, "highest_NQR_line_MHz": 0.086}, "Cs2": {"Vzz_1e21_V_per_m2": -12.5, "asymmetry": 0.87, "isotope": "133Cs", "quadrupole_coupling_size_MHz": 1.04, "highest_NQR_line_MHz": 0.204}, "Cs3": {"Vzz_1e21_V_per_m2": -9.28, "asymmetry": 0.18, "isotope": "133Cs", "quadrupole_coupling_size_MHz": 0.77, "highest_NQR_line_MHz": 0.164}, "U1": {"Vzz_1e21_V_per_m2": null}, "U2": {"Vzz_1e21_V_per_m2": null}, "U3": {"Vzz_1e21_V_per_m2": null}, "Ge1": {"Vzz_1e21_V_per_m2": 4.84, "asymmetry": 0.43, "isotope": "73Ge", "quadrupole_coupling_size_MHz": 22.9, "highest_NQR_line_MHz": 3.76}, "Ge2": {"Vzz_1e21_V_per_m2": 4.65, "asymmetry": 0.53, "isotope": "73Ge", "quadrupole_coupling_size_MHz": 22.0, "highest_NQR_line_MHz": 3.58}, "O1": {"Vzz_1e21_V_per_m2": -2.27, "asymmetry": 0.91, "Vzz_axis": "at 81° to its shortest bond (to U)", "isotope": "17O", "quadrupole_coupling_size_MHz": 1.4, "highest_NQR_line_MHz": 0.377}, "O2": {"Vzz_1e21_V_per_m2": 8.88, "asymmetry": 0.19, "Vzz_axis": "towards a neighbouring Ge", "isotope": "17O", "quadrupole_coupling_size_MHz": 5.5, "highest_NQR_line_MHz": 1.64}, "O3": {"Vzz_1e21_V_per_m2": 9.03, "asymmetry": 0.13, "Vzz_axis": "towards a neighbouring Ge", "isotope": "17O", "quadrupole_coupling_size_MHz": 5.59, "highest_NQR_line_MHz": 1.67}, "O4": {"Vzz_1e21_V_per_m2": 8.86, "asymmetry": 0.08, "Vzz_axis": "towards a neighbouring Ge", "isotope": "17O", "quadrupole_coupling_size_MHz": 5.48, "highest_NQR_line_MHz": 1.64}, "O5": {"Vzz_1e21_V_per_m2": 8.7, "asymmetry": 0.19, "Vzz_axis": "towards a neighbouring Ge", "isotope": "17O", "quadrupole_coupling_size_MHz": 5.39, "highest_NQR_line_MHz": 1.6}, "O6": {"Vzz_1e21_V_per_m2": 11.2, "asymmetry": 0.49, "Vzz_axis": "at 25° to its shortest bond (to Ge)", "isotope": "17O", "quadrupole_coupling_size_MHz": 6.93, "highest_NQR_line_MHz": 2.0}, "O7": {"Vzz_1e21_V_per_m2": -2.33, "asymmetry": 0.85, "Vzz_axis": "at 88° to its shortest bond (to U)", "isotope": "17O", "quadrupole_coupling_size_MHz": 1.44, "highest_NQR_line_MHz": 0.391}, "O8": {"Vzz_1e21_V_per_m2": 2.25, "asymmetry": 0.27, "Vzz_axis": "towards a neighbouring U", "isotope": "17O", "quadrupole_coupling_size_MHz": 1.39, "highest_NQR_line_MHz": 0.411}, "O9": {"Vzz_1e21_V_per_m2": 8.67, "asymmetry": 0.14, "Vzz_axis": "towards a neighbouring Ge", "isotope": "17O", "quadrupole_coupling_size_MHz": 5.36, "highest_NQR_line_MHz": 1.6}, "O10": {"Vzz_1e21_V_per_m2": 8.72, "asymmetry": 0.18, "Vzz_axis": "towards a neighbouring Ge", "isotope": "17O", "quadrupole_coupling_size_MHz": 5.39, "highest_NQR_line_MHz": 1.61}, "O11": {"Vzz_1e21_V_per_m2": 2.1, "asymmetry": 0.12, "Vzz_axis": "towards a neighbouring U", "isotope": "17O", "quadrupole_coupling_size_MHz": 1.3, "highest_NQR_line_MHz": 0.39}}}, "ground_state": {"method": "r²SCAN+U", "program": "dft", "energy_above_hull_meV_per_atom": 0, "magnetic_order": "ferromagnetic", "kind_of_order_is_decided_in_this_method": false}, "notes_on_the_results": {"notes": ["In 10²¹ V/m², Vzz comes out as +61.6 (asymmetry 0.24) at U1, +70.0 (asymmetry 0.12) at U2 and +12.8 (asymmetry 0.58) at U3. That isn't given as a value, since the f shell may be partly filled, and this calculation can't be relied on for which of its orbitals are filled.", "By Löwdin's projections, O2's p orbital along the axis of Vzz holds 1.51 electrons, and the two across it 1.73 each on average; O3's p orbital along the axis of Vzz holds 1.51 electrons, and the two across it 1.72 each on average; O6's p orbital along the axis of Vzz holds 1.50 electrons, and the two across it 1.77 each on average. These counts move charge from anions to cations, so they compare only between sites with like neighbours, and to about 0.03 electron. In our tests such counts followed large changes of a gradient, but not always those of about 10%.", "Where the asymmetry is near 1, Vzz's sign and axis say little.", "The remaining notes are on the crystal's structure and ground state.", "The magnetic order is undecided, since the lowest states are too close to rank with confidence.", "The electrons with a U may settle in several states, and this is the lowest that a search found in this cell.", "The ground state's band edges weren't searched for again with spin–orbit coupling, so its gap with that may be too wide."]}, "run_times": {"this_property": ["r²SCAN+U single point with electric field gradients (72 atoms, 36 k-points, spin-polarised): 9.0 min on 16 vCPUs (Intel Xeon).", "r²SCAN+U single point (72 atoms, 36 k-points, spin-polarised): 9.0 min on 16 vCPUs (AMD EPYC).", "Together these used 4.8 vCPU-hours."]}}